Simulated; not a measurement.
{"formula": "K2YNb5O15", "space_group": "Cmmm", "property": "dielectric response", "method": {"name": "r²SCAN perturbation theory, at 0 K", "program": "dft", "known_error": "In our tests against measurements, in r²SCAN, electronic permittivities over 5, in transition metals' compounds, were typically 16% too high (12 crystals)."}, "notes": ["The indices and the reflectance, at normal incidence, hold well below the gap and above the vibrations, and the polarisability is by Clausius and Mossotti's relation. A single permittivity is a mean over directions, and the single index and the reflectance follow from the mean electronic permittivity. The principal indices are listed lowest first, and the birefringence is their spread.", "Tensors have x along a and y in the plane of a and b, and a Born tensor is that of the atom at its site's listed position, with a row for each direction of the field. An element's sites are numbered in the structure's order.", "The listed frequencies are harmonic, at Γ and transverse, with each degenerate set given once, and a negative one is imaginary. Stability away from Γ wasn't calculated.", "The remaining notes are on the crystal's structure and ground state.", "The gap in r²SCAN is typically 20 to 30% too narrow, by our tests."], "structure": {"cell": {"a": 10.312, "b": 15.271, "c": 3.918}, "sites": [["K", "4i", 0, 0.2995, 0], ["Y", "2a", 0, 0, 0], ["Nb", "2c", 0.5, 0, 0.5], ["Nb", "8q", 0.1891, 0.1296, 0.5], ["O", "2b", 0.5, 0, 0], ["O", "4f", 0.25, 0.25, 0.5], ["O", "4h", 0.128, 0, 0.5], ["O", "4j", 0, 0.1617, 0.5], ["O", "8p", 0.1639, 0.1162, 0], ["O", "8q", 0.1346, 0.4073, 0.5]], "relaxed_in": "r²SCAN", "starting_structure": "a calculated one from the Materials Project"}, "values": {"static_permittivity": null, "electronic_permittivity": 5.41, "ionic_permittivity": null, "refractive_index": 2.33, "principal_refractive_indices": [2.244, 2.337, 2.397], "birefringence": 0.153, "reflectance_below_the_gap": 0.159, "electronic_polarisability_Å3_per_formula_unit": 43.8, "static_permittivity_tensor": null, "electronic_permittivity_tensor": [[5.74, 0, 0], [0, 5.03, 0], [0, 0, 5.46]], "born_charges_e": [{"site": "K", "mean": 1.24, "tensor": [[1.17, 0, 0], [0, 1.37, 0], [0, 0, 1.17]]}, {"site": "Y", "mean": 3.84, "tensor": [[4.08, 0, 0], [0, 3.23, 0], [0, 0, 4.22]]}, {"site": "Nb1", "mean": 9.39, "tensor": [[10.51, 0, 0], [0, 7.41, 0], [0, 0, 10.26]]}, {"site": "Nb2", "mean": 8.46, "tensor": [[9.0, -0.06, 0], [0.45, 8.09, 0], [0, 0, 8.29]]}, {"site": "O1", "mean": -3.64, "tensor": [[-1.7, 0, 0], [0, -1.33, 0], [0, 0, -7.9]]}, {"site": "O2", "mean": -3.5, "tensor": [[-2.11, -1.69, 0], [-2.22, -7.21, 0], [0, 0, -1.19]]}, {"site": "O3", "mean": -3.02, "tensor": [[-2.14, 0, 0], [0, -4.48, 0], [0, 0, -2.44]]}, {"site": "O4", "mean": -3.32, "tensor": [[-6.39, 0, 0], [0, -1.75, 0], [0, 0, -1.83]]}, {"site": "O5", "mean": -3.21, "tensor": [[-1.72, -0.26, 0], [-0.38, -1.55, 0], [0, 0, -6.37]]}, {"site": "O6", "mean": -3.34, "tensor": [[-5.76, 2.35, 0], [2.06, -2.83, 0], [0, 0, -1.43]]}], "infrared_active_frequencies_cm-1": [-212, -126, -59, -31, 82, 99, 101, 104, 120, 133, 139, 161, 168, 194, 195, 230, 245, 251, 253, 268, 272, 331, 346, 371, 378, 404, 446, 479, 497, 534, 559, 572, 603, 867, 878], "permittivity_that_each_adds": null, "other_optical_frequencies_cm-1": [39, 41, 47, 83, 104, 116, 131, 184, 185, 191, 192, 214, 239, 255, 266, 299, 305, 308, 348, 360, 370, 410, 459, 498, 502, 521, 537, 554, 571, 827, 919], "highest_polar_longitudinal_frequency_cm-1": 923}, "ground_state": {"method": "r²SCAN", "program": "dft", "energy_above_hull_meV_per_atom": 17, "magnetic_order": "none"}, "notes_on_the_results": {"notes": ["The static permittivity is too unsure to count as a result. A vibration at Γ is imaginary, at 212i cm⁻¹, so in r²SCAN the crystal would distort, unless zero-point motion or heat holds it. The ions' response holds only at a minimum. Moving the atoms along the vibration at 212i cm⁻¹ would lower the space group to Cmm2. From the electrons and the real vibrations alone, the static permittivity would be 29.4 along a, 96.5 along b and 36.3 along c, with a mean of 54.1. That leaves out a polar vibration that came out imaginary or at zero, so a real crystal's value may be far higher for a field along that vibration's dipole.", "The lowest optical vibration's kinetic energy is 56% Nb and 44% O, and the highest one's 95% O.", "By site, the lowest vibration's kinetic energy is 56% Nb1, 25% O6 and 15% O1.", "The structure's symmetry forbids piezoelectricity."]}, "run_times": {"this_property": ["r²SCAN DFPT Γ-point phonons, permittivity and Born charges with their ground state (23 atoms, 63 k-points, further k-points of its own for the field's response): 2.4 min on 16 vCPUs (Intel Xeon)."]}}